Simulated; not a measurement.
{"step": "Si–H + H₂O → Si–OH + H₂", "site": "a dangling bond on Si, backed by two N and one O", "place": "3.5 Å into the amorphous Si₂N₂O from interface 1, Si(001) under Si₂N₂O", "stack": "Si₂N₂O on Si(001)", "series": ["a molecule that takes the H off one passivated site (at H178, a dangling bond on Si, backed by two N and one O) in a stack of Si₂N₂O on Si(001), by the molecule", "the step X–H + H₂O → X–OH + H₂ (X is the site's own atom), at the dangling bonds in a stack of Si₂N₂O on Si(001)"], "model": "The clean cell has 244 atoms and is 11.5 × 11.5 Å in the plane. It repeats 18 Å of Si and 10 Å of amorphous Si₂N₂O, with no vacuum. In the plane the Si has r²SCAN's lattice constant (a = 5.444 Å). The film is one small, fully bonded network of about 2.9 g/cm³, which stands in for the glass. The channel's atoms with one, two and three bonds to O or N number 2, 6 and 1 at interface 1, and 2, 6 and 1 at interface 2. The cell is one of 48 networks that were annealed by switching bonds under a model of springs, with eight H atoms on chosen sorts of site. The learned potential PET-MAD relaxed the lowest, and r²SCAN chose among eight for a low energy, a clean gap, a small field in the channel and a usual density. The first choice broke bonds as it aged, and this is a later one. The cell was aged until 47 anneals and pushes with PET-MAD proposed nothing that r²SCAN put 0.01 eV lower. r²SCAN then relaxed its atoms and its period. A real interface has many local structures, and this is only one.", "method": "Plane-wave PAW DFT in our DFT code, with waves that fade out about a cutoff of 510 eV and end at 561, the one k-point (¼, ¼, ¼) and 0.01 eV of Gaussian smearing. A model of springs sketched routes for this step, with its possible partners and the sides from which they meet. PET-MAD and another learned potential followed those, and proposed 3 routes. The meta-GGA r²SCAN took a single point at each one's top, and relaxed the ends of each, with all atoms free in a fixed lattice. It ran a climbing-image nudged elastic band of five inner images on 1 of them. The screened hybrid HSE06 then relaxed that route's ends and band again. The values in the double range-separated hybrid HISS are single points on HSE06's structures. The values in r²SCAN+rVV10 and the GGA RPBE are single points on r²SCAN's structures. The periodic images of each stage's fitted dipole are removed by this study's own model of layered dielectrics. Every functional's start, top and end were solved with a search for lower electronic states. This is one step at one site of one model, and another mechanism can be lower. The energies have no vibrations, tunnelling or temperature.", "known_errors": "Against 10 measured activation energies of H₂'s reaction with dangling bonds and of the H's loss, with zero-point terms, HSE06 was 0.35 eV off on average (16% of their size). That missed our marks, but beat predicting no change between like cases. The others' mean misses were: HISS 0.36 eV (17%), r²SCAN 0.39 eV (18%). At the Si and Ge of a channel, its barriers counted from H₂ in the gas were on average 0.33 eV too low (21%), and its energies to free an H atom 0.48 eV too high (18%). Some of the measured barriers count from H₂ dissolved in the oxide, which could move that first error by 0.1 eV (6%) either way. Those are all in Si, SiGe, SiC or SiO₂, and no other material's, passivant's or step's energy was checked. In 162 cases drawn at random, a wider search from another seed found a top over 0.1 eV lower in r²SCAN for 11, by up to 1.05 eV (65% of its barrier). In 124 cases, VASP's r²SCAN barrier on the same structures differed by 0.01 eV on average (0.9%).", "conventions": "The reaction energy is the end's less the start's. Each is this route's own local minimum, with the reactants or the products side by side, and their lowest form can lie well under it. Atoms keep their numbers in the clean stack, but for added ones and the site's own H, which follow those, and z runs across the layers. Each near atom is given in one periodic image, so a bond may cross the cell's edge. An IAO charge is an atom's charge in our DFT code's intrinsic atomic orbitals.", "bonds_in_HSE06": {"broken": ["Si177–H245", "O246–H248"], "formed": ["Si177–O246", "H245–H248"]}, "barrier_eV": {"HSE06": 1.71, "HISS": 1.87, "r²SCAN": 1.64, "r²SCAN+rVV10": 1.64, "RPBE": 1.56}, "reverse_barrier_eV": {"HSE06": 1.79, "HISS": 2.0, "r²SCAN": 1.76, "r²SCAN+rVV10": 1.74, "RPBE": 1.58}, "reaction_energy_eV": {"HSE06": -0.08, "HISS": -0.13, "r²SCAN": -0.12, "r²SCAN+rVV10": -0.11, "RPBE": -0.02}, "eV over the neutral passivated site alone and H₂O in the gas": {"start": {"HSE06": 0.29, "HISS": 0.19, "r²SCAN": 0.03, "r²SCAN+rVV10": -0.22, "RPBE": 0.84}, "top": {"HSE06": 2.0, "HISS": 2.06, "r²SCAN": 1.67, "r²SCAN+rVV10": 1.42, "RPBE": 2.4}, "end": {"HSE06": 0.21, "HISS": 0.06, "r²SCAN": -0.09, "r²SCAN+rVV10": -0.33, "RPBE": 0.82}}, "agreement_of_the_functionals": {"spread_of_the_barrier": "0.31 eV, or 18% of HSE06's barrier", "all_give_the_reaction_energy_one_sign": true}, "paths": {"HSE06": {"distance_along_it_angstrom": [0.0, 2.09, 3.18, 4.58, 5.65, 6.55, 7.45], "uncorrected_energy_eV": [0.0, 1.71, 0.69, 0.13, -0.08, -0.01, -0.08], "lengths_angstrom": {"Si177–H245": [1.45, 1.7, 2.43, 3.18, 3.57, 3.08, 3.62], "Si177–O246": [2.65, 1.81, 1.65, 1.61, 1.59, 1.59, 1.59], "H245–H248": [2.15, 0.97, 0.74, 0.73, 0.73, 0.73, 0.73], "O246–H248": [0.96, 1.27, 1.9, 1.96, 2.01, 2.53, 2.02]}}, "r²SCAN": {"distance_along_it_angstrom": [0.0, 1.1, 2.32, 3.25, 4.25, 5.17, 6.12], "uncorrected_energy_eV": [0.0, 0.23, 1.64, 0.76, 0.29, -0.01, -0.12], "lengths_angstrom": {"Si177–H245": [1.45, 1.46, 1.7, 2.32, 2.91, 3.21, 3.6], "Si177–O246": [2.68, 2.3, 1.82, 1.66, 1.62, 1.6, 1.59], "H245–H248": [2.15, 1.9, 0.97, 0.74, 0.73, 0.73, 0.73], "O246–H248": [0.97, 0.97, 1.28, 1.88, 1.95, 2.01, 2.02]}}}, "hydrogen's_vibrations_in_r²SCAN": {"moving_atoms_with_all_others_held": ["H245", "H248"], "harmonic_modes_per_cm": {"start": [544, 776, 953, 1181, 2364, 3612], "top": ["1189i", 495, 1079, 1227, 1800, 2105], "end": [368, 468, 491, 603, 846, 4537]}, "zero_point_energy_to_add_eV": {"barrier": {"H": -0.169, "D": -0.119}, "reverse_barrier": {"H": -0.038, "D": -0.027}, "reaction_energy": {"H": -0.131, "D": -0.093}}}, "rates": {"about": "Estimates as (kT/h) exp(−barrier/kT), with any zero-point term above, and with no entropy or tunnelling. They are for atoms that already lie as at that end, so the supply of a reactant isn't in them. A barrier under 0.15 eV has none, nor has a path with no top between its ends, or an end that is held or that lies over a dip. The isotope ratio is from the harmonic partition functions of the modes above. An error of 0.1 eV is a factor of 18 at 125 °C, and of 6 at 400 °C.", "forward at 125 °C": {"log10_per_second": {"HSE06": -6.6, "HISS": -8.6, "r²SCAN": -5.7, "r²SCAN+rVV10": -5.7, "RPBE": -4.7}, "spread_in_decades": 3.9, "rate_over_that_with_D_for_every_moving_H": 4.6}, "forward at 400 °C": {"log10_per_second": {"HSE06": 1.6, "HISS": 0.4, "r²SCAN": 2.1, "r²SCAN+rVV10": 2.1, "RPBE": 2.7}, "spread_in_decades": 2.3, "rate_over_that_with_D_for_every_moving_H": 2.6}, "reverse at 125 °C": {"log10_per_second": {"HSE06": -9.3, "HISS": -11.9, "r²SCAN": -8.9, "r²SCAN+rVV10": -8.6, "RPBE": -6.6}, "spread_in_decades": 5.3, "rate_over_that_with_D_for_every_moving_H": 2.2}, "reverse at 400 °C": {"log10_per_second": {"HSE06": 0.0, "HISS": -1.5, "r²SCAN": 0.3, "r²SCAN+rVV10": 0.4, "RPBE": 1.6}, "spread_in_decades": 3.1, "rate_over_that_with_D_for_every_moving_H": 2.0}}, "electrons_in_HSE06": {"gap of Si, eV": 1.13, "start": {"iao_charges": {"H245": -0.14, "O246": -0.75, "H247": 0.39, "H248": 0.38, "Si177": 1.36}}, "top": {"iao_charges": {"H245": -0.16, "O246": -0.78, "H247": 0.4, "H248": 0.27, "Si177": 1.55}}, "end": {"iao_charges": {"H245": -0.05, "O246": -0.84, "H247": 0.39, "H248": 0.04, "Si177": 1.64}}}, "ends_in_HSE06": {"start": [{"atom": "H245", "bonds_angstrom": {"Si177": 1.45}}, {"atom": "O246", "bonds_angstrom": {"H247": 0.958, "H248": 0.963}, "bond_angles_degrees": [105.5]}, {"atom": "H247", "bonds_angstrom": {"O246": 0.958}}, {"atom": "H248", "bonds_angstrom": {"O246": 0.963}}, {"atom": "Si177", "bonds_angstrom": {"H245": 1.45, "O224": 1.634, "N136": 1.744, "N145": 1.748}, "bond_angles_degrees": [101.1, 105.9, 107.0, 107.2, 114.9, 119.8]}], "end": [{"atom": "H245", "bonds_angstrom": {"H248": 0.734}}, {"atom": "O246", "bonds_angstrom": {"H247": 0.97, "Si177": 1.59}, "bond_angles_degrees": [124.0]}, {"atom": "H247", "bonds_angstrom": {"O246": 0.97}}, {"atom": "H248", "bonds_angstrom": {"H245": 0.734}}, {"atom": "Si177", "bonds_angstrom": {"O246": 1.59, "O224": 1.616, "N136": 1.724, "N145": 1.745}, "bond_angles_degrees": [104.2, 104.7, 107.6, 108.6, 109.1, 121.2]}]}, "near_atoms_in_HSE06_angstrom": {"start": {"H248": [1.08, 1.24, -0.03], "H245": [-0.12, -0.55, 0.07], "O246": [1.39, 1.0, -0.91], "Si177": [0.77, -1.54, -0.5], "H247": [2.34, 0.92, -0.83], "O230": [0.32, 1.25, 1.69], "O231": [-1.41, 1.68, -1.41], "O224": [2.39, -1.35, -0.38], "O220": [-1.95, -1.68, -1.39], "Si204": [-1.12, 1.17, 2.41], "N136": [0.59, -1.78, -2.22], "H168": [-1.6, -2.26, 1.16], "H174": [0.33, 1.92, -2.35], "N145": [0.41, -3.07, 0.27], "N125": [-2.25, 1.59, 1.25], "O241": [-1.08, -0.31, 3.05], "Si184": [-1.0, -1.53, -2.71], "Si205": [1.58, 1.12, 2.67], "N169": [-0.45, 3.63, 0.51], "N149": [2.88, 1.68, 1.75], "N167": [-2.47, -2.77, 1.17], "N173": [0.6, 2.41, -3.2], "Si185": [-3.54, -1.38, -1.58], "Si196": [3.2, -2.76, -0.61], "Si212": [-3.86, 1.17, 1.76], "Si190": [1.2, -3.33, -2.72], "N140": [-4.6, -0.91, -0.36], "N143": [-4.14, -0.49, 2.21], "O239": [2.48, -3.64, -1.77], "N138": [3.39, 2.28, -2.62], "Si179": [-3.76, -2.2, 2.08], "Si180": [3.2, 3.62, -1.53], "O223": [3.84, 3.34, -0.05], "N155": [5.22, 0.53, -1.43]}, "top, those over 0.1 Å from the start": {"H248": [0.0, 0.0, 0.0], "H245": [-0.42, -0.82, 0.29], "O246": [0.91, 0.39, -0.81], "Si177": [0.9, -1.41, -0.61], "H247": [1.67, 0.83, -0.42], "O224": [2.52, -1.36, -0.43], "N145": [0.5, -2.98, 0.2]}, "end, those over 0.1 Å from the start": {"H248": [-1.71, -0.41, 0.24], "H245": [-2.32, -0.51, 0.64], "O246": [0.2, -0.14, -0.37], "Si177": [0.91, -1.54, -0.65], "H247": [0.36, 0.4, 0.41], "O230": [0.3, 1.34, 1.75], "O224": [2.51, -1.35, -0.51], "O220": [-1.92, -1.81, -1.46], "Si204": [-1.14, 1.28, 2.48], "N136": [0.66, -1.83, -2.33], "H174": [0.3, 1.86, -2.27], "N145": [0.44, -2.98, 0.22], "N125": [-2.27, 1.78, 1.36], "N173": [0.63, 2.34, -3.1]}}, "run_times": ["r²SCAN relaxation in our DFT code (244 atoms): 43 s on 16 vCPUs (AMD EPYC).", "r²SCAN single point with a search for lower states in our DFT code (244 atoms): 87 s on 16 vCPUs (AMD EPYC).", "sketches of the reaction's routes from a model of springs: 5 s on 2 vCPUs (AMD EPYC).", "searches for saddles and their ends with a learned potential, and not DFT (247 atoms): 20 s on one shared H100.", "r²SCAN single point in our DFT code, 3 runs (247 atoms): 28 to 292 s each on 16 vCPUs (AMD EPYC, Intel Xeon).", "r²SCAN relaxation of a reaction's end in our DFT code, 6 runs (247 atoms): 74 to 282 s each on 16 vCPUs (AMD EPYC, Intel Xeon, Intel Xeon 6975P-C).", "search of the reaction's routes with the learned potential PET-MAD (247 atoms): 1,315 s on 16 vCPUs (AMD EPYC).", "r²SCAN elastic band in our DFT code (247 atoms): 1,920 s on 16 vCPUs (Intel Xeon).", "r²SCAN single point with a search for lower states in our DFT code, 3 runs (247 atoms): 10 to 15 s each on one H100.", "HSE06 relaxation in our DFT code (244 atoms): 251 s on 16 vCPUs (AMD EPYC).", "HSE06 single point with a search for lower states in our DFT code (244 atoms): 364 s on 32 vCPUs (AMD EPYC).", "HSE06 relaxation of a reaction's end in our DFT code, 2 runs (247 atoms): 15 to 20 s each on one H100.", "HSE06 elastic band in our DFT code (247 atoms): 115 s on one H100.", "HSE06 single point with a search for lower states in our DFT code, 3 runs (247 atoms): 31 to 34 s each on one H100.", "HISS single point with a search for lower states in our DFT code, 3 runs (247 atoms): 44 to 56 s each on one H100.", "HISS single point with a search for lower states in our DFT code (244 atoms): 365 s on 32 vCPUs (AMD EPYC).", "RPBE single point with a search for lower states in our DFT code, 3 runs (247 atoms): 10 to 15 s each on one H100.", "RPBE single point with a search for lower states in our DFT code (244 atoms): 56 s on 16 vCPUs (AMD EPYC).", "r²SCAN+rVV10 single point with a search for lower states in our DFT code, 3 runs (247 atoms): 10 to 21 s each on one H100.", "r²SCAN+rVV10 single point with a search for lower states in our DFT code (244 atoms): 101 s on 16 vCPUs (AMD EPYC).", "r²SCAN displacements of hydrogen in our DFT code, 3 runs (247 atoms): 383 to 560 s each on 16 vCPUs (Intel Xeon)."]}